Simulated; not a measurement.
{"formula": "TiAl", "space_group": "Pmma", "property": "relaxed structure and formation energy", "method": {"name": "r²SCAN", "program": "dft", "known_error": "On alloys and other crystals with few anions or none in our tests, it missed measured formation enthalpies by 0.05 eV per atom and volumes by 1.5% on average. Its competing phases and elements may have used one too. Put on one zero, their energies agreed within 0.13 meV per atom in nine of ten, but about one magnetic run in fifty ended in another state."}, "notes": ["A learned potential took the relaxation's first steps, and DFT finished it. No distortion of lower symmetry was looked for, except any that an order of spins or orbitals brings, so the crystal may be unstable against one.", "The hull is built from a list of measured and predicted phases of these elements, in the same method. Most of those were relaxed by a learned potential and then loosely by DFT, which in a few left the potential's cell as it was.", "In our tests the cohesive energies of 22 transition metals missed by 0.4 eV per atom on average, and a compound carries its elements' errors in proportion.", "The states at the Fermi level are averaged over about 0.1 eV.", "The formation energy is relative to ω-Ti (lower in r²SCAN than its usual form) and fcc Al.", "r²SCAN can give a metal moments that are too large, or that the real one lacks, and can choose the wrong order."], "values": {"formation_energy_eV_per_atom": -0.417, "energy_above_hull_meV_per_atom": 27, "cohesive_energy_eV_per_atom": 4.55, "band_gap_eV": 0.0, "states_at_fermi_level_per_eV_per_atom": 0.54, "unenhanced_sommerfeld_coefficient_mJ_per_K2_per_mol_of_atoms": 1.28, "density_g_per_cm3": 3.84, "volume_Å3_per_atom": 16.17, "magnetic_order": "antiferromagnetic", "kind_of_order_is_decided_in_this_method": true, "net_moment_μB_per_formula_unit": 0.0, "dimensions_of_bonding": 3, "is_polar": false, "nearest_neighbours_Å": {"Al–Al": 2.77, "Ti–Ti": 2.78}, "neighbours": {"Ti": "4 Ti (2 at 2.78 and 2 at 2.88 Å) and 8 Al (6 at 2.84 and 2 at 2.86 Å) [anticuboctahedron]", "Al": "4 Al (2 at 2.77 and 2 at 2.88 Å) and 8 Ti (6 at 2.84 and 2 at 2.86 Å) [anticuboctahedron]"}, "lowest_mixture_of_other_formulas": [{"formula": "Ti4Al3", "space_group": "P6/mmm", "share_of_atoms": 0.583, "formation_energy_eV_per_atom": -0.397, "structure_is_by_analogy": true}, {"formula": "Ti2Al3", "space_group": "P4/m", "share_of_atoms": 0.417, "formation_energy_eV_per_atom": -0.459, "structure_is_by_analogy": true}], "energy_above_that_mixture_meV_per_atom": 6}, "measured": ["Measured on TiAl (phase not stated): band gap 0 eV (metallic, no gap).", "Measured on TiAl (P4/mmm): band gap 0 eV (metallic, no gap).", "Measured on TiAl (L1_0, P4/mmm): cohesive energy 4.51 eV per atom.", "Measured on TiAl (P4/mmm): density 3.9 g/cm³.", "Measured on TiAl (P4/mmm): density 3.8 g/cm³ (stoichiometric binary).", "Measured on TiAl (P4/mmm): formation enthalpy -72.7 kJ/mol.", "Measured on TiAl (P4/mmm): formation enthalpy -75 kJ/mol, or -0.39 eV/atom.", "Measured on TiAl (L10 (γ), P4/mmm): formation enthalpy -75.3 kJ/mol (298 K)."], "structure": {"cell": {"a": 4.564, "b": 2.884, "c": 4.914}, "sites": [["Ti", "2e", 0.25, 0, 0.162], ["Al", "2f", 0.25, 0.5, 0.659]], "relaxed_in": "r²SCAN", "before_relaxation": {"source": "a calculated one from the Open Quantum Materials Database", "space_group": "Pmma", "cell": {"a": 4.617, "b": 2.855, "c": 4.89}, "sites": [["Ti", "2e", 0.25, 0, 0.1592], ["Al", "2f", 0.25, 0.5, 0.6608]]}}, "notes_on_the_results": {"notes": ["The crystal lies 27 meV per atom above another structure of this formula, one from the Materials Project in space group P4/mmm. That structure has a formation energy of −0.444 eV per atom and 16.1 Å³ per atom, and is listed with 2 atoms in its primitive cell. On its own mesh of k-points, that structure's gap is zero in r²SCAN. The Materials Project or the COD lists a sample in that space group."]}, "run_times": {"relaxation_and_ground_state": ["The learned potential PET-MAD, first guess at the structure, which DFT may not use (4 atoms): 11 s on 4 vCPUs (AMD EPYC).", "r²SCAN single point, 12 runs: from 6 s (4 atoms, 144 k-points, spin-polarised) to 18 s (4 atoms, 672 k-points, spin-polarised, light settings) on 4 vCPUs (AMD EPYC), summing to 2.2 min.", "r²SCAN single point, 6 runs (spin-polarised): from 7 s (8 atoms, 360 k-points, light settings) to 11 s (8 atoms, 1,872 k-points) on 16 vCPUs (AMD EPYC), summing to 49 s.", "r²SCAN relaxation, 5 runs (spin-polarised): from 8 s (8 atoms, 300 k-points, 6 steps) to 24 s (4 atoms, 3,200 k-points, 5 steps) on 16 vCPUs (AMD EPYC), summing to 77 s.", "r²SCAN single point with band energies (8 atoms, 1,872 k-points, bands at 283 k-points, spin-polarised): 21 s on 16 vCPUs (AMD EPYC).", "Together these used 49 vCPU-minutes."]}}